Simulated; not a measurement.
{"formula": "C28H30N4NiO8", "space_group": "P-1", "property": "effective masses", "method": {"name": "r²SCAN+rVV10 without spin–orbit coupling or phonons, as the bare bands' conductivity masses, averaged over each edge's carriers at 300 K", "program": "The DFT code and BoltzTraP2 26.3.1"}, "notes": ["A carrier's mass is the harmonic mean over directions.", "The distance to the next band is the least at one k-point, among the states within 0.1 eV of the edge.", "A density-of-states mass is that of one band with both spins which would hold as many carriers.", "The moments are held in their order, which a real crystal may have lost at 300 K. Another order, even of nearly the same energy, can halve or double a heavy mass.", "Values are capped at 50 mₑ. A heavier mass is only rough, and the interpolation's noise can make it far too light.", "Coordinates of k are in the reciprocal axes of the conventional cell.", "The remaining notes are on the crystal's structure and ground state.", "Without a U, the gap in r²SCAN+rVV10 of a compound with moments on an open d shell can be several times too narrow.", "r²SCAN+rVV10 can choose the wrong magnetic order, or give one to a crystal that really has none."], "caution": "Some of these results are doubtful; see the notes after them.", "structure": {"cell": {"a": 7.703, "b": 9.603, "c": 9.611, "alpha": 77.8, "beta": 85.56, "gamma": 71.1}, "sites": [["N", "2i", 0.0041, 0.7835, 0.0836], ["N", "2i", 0.3428, 0.5617, 0.8514], ["H", "2i", 0.0205, 0.8276, 0.4818], ["H", "2i", 0.0211, 0.6096, 0.7393], ["H", "2i", 0.1726, 0.25, 0.6605], ["H", "2i", 0.2221, 0.8953, 0.8297], ["H", "2i", 0.2487, 0.4643, 0.2956], ["H", "2i", 0.2496, 0.1728, 1.002], ["H", "2i", 0.2552, 0.722, 0.1792], ["H", "2i", 0.2413, 0.6474, 0.7955], ["H", "2i", 0.3561, 0.848, 0.9604], ["H", "2i", 0.3508, 0.7396, 0.4512], ["H", "2i", 0.4179, 0.0769, 0.215], ["H", "2i", 0.3928, 0.839, 0.6449], ["H", "2i", 0.4414, 0.5916, 0.8916], ["H", "2i", 0.4468, 0.3872, 0.6068], ["H", "2i", 0.464, 0.7969, 0.2934], ["Ni", "1a", 0, 0, 0], ["C", "2i", 0.0157, 0.4992, 0.7905], ["C", "2i", 0.0607, 0.0885, 0.2648], ["C", "2i", 0.1173, 0.1703, 0.4826], ["C", "2i", 0.136, 0.5418, 0.2301], ["C", "2i", 0.1408, 0.6841, 0.1653], ["C", "2i", 0.1415, 0.2562, 0.9364], ["C", "2i", 0.1576, 0.3965, 0.8759], ["C", "2i", 0.1847, 0.1216, 0.3559], ["C", "2i", 0.225, 0.2153, 0.5613], ["C", "2i", 0.3251, 0.4281, 0.9096], ["C", "2i", 0.3627, 0.117, 0.3115], ["C", "2i", 0.4011, 0.2165, 0.5145], ["C", "2i", 0.4685, 0.1657, 0.3893], ["C", "2i", 0.4854, 0.7302, 0.4016], ["O", "2i", 0.1098, 0.8461, 0.7231], ["O", "2i", 0.131, 0.0027, 0.1779], ["O", "2i", 0.2604, 0.932, 0.9086], ["O", "2i", 0.4424, 0.3311, 0.9909]], "relaxed_in": "r²SCAN+rVV10", "starting_structure": "a measured one from the Crystallography Open Database"}, "values": {"electron_mass_mₑ": 5.3, "electron_masses_by_direction_mₑ": {"along a": 1.9, "at 5° from the normal to the ac plane": "over 50", "at 7° from c": "over 50"}, "electron_density_of_states_mass_mₑ": 6.2, "effective_density_of_conduction_states_at_300_K_per_cm3": 3.9e+20, "conduction_bottom_at": "Γ", "distance_to_the_next_conduction_band_of_its_spin_eV": 0.21, "distance_to_the_conduction_bottom_of_the_other_spin_eV": 0.0, "hole_mass_mₑ": 44, "hole_masses_by_direction_mₑ": {"at 2° from [101]": 17, "at 12° from the normal to the ac plane": "over 50", "at 17° from [10−1]": "over 50"}, "hole_density_of_states_mass_mₑ": 9.4, "effective_density_of_valence_states_at_300_K_per_cm3": 7.2e+20, "valence_top_at": "zone-boundary point k = (0.5, 0.5, 0.5)", "distance_to_the_next_valence_band_of_its_spin_eV": 0.5, "distance_to_the_valence_top_of_the_other_spin_eV": 0.49}, "ground_state": {"method": "r²SCAN+rVV10", "program": "dft", "energy_above_hull_meV_per_atom": 142, "magnetic_order": "ferromagnetic", "kind_of_order_is_decided_in_this_method": false}, "notes_on_the_results": {"notes": ["Electrons, whose edge lies at Γ: 1.85 mₑ along a, 57 at 5° from the normal to the ac plane and 100 at 7° from c, with a harmonic mean of 5.29. Their density-of-states mass, that of one band with both spins which would hold as many carriers as all their valleys do, is 6.20 mₑ. At the edge's own wavevector, the next band of its spin lies 0.26 eV higher. Among the states within 0.1 eV of the edge, that vertical distance falls to about 0.21 eV. The other spin's edge lies at about the same level.", "Holes, whose edge lies at the zone-boundary point k = (0.5, 0.5, 0.5): 17.3 mₑ at 2° from [101], 98 at 12° from the normal to the ac plane and 1000 at 17° from [10−1], with a harmonic mean of 43.6. Their density-of-states mass, that of one band with both spins which would hold as many carriers as all their valleys do, is 9.41 mₑ. At the edge's own wavevector, the next band of its spin lies 0.56 eV lower. Among the states within 0.1 eV of the edge, that vertical distance falls to about 0.50 eV. The other spin's edge lies about 0.49 eV lower.", "The gap of these bands, 2.16 eV, is well under HSE06's, 3.61, but HSE06 can overstate the gaps of such compounds, so either may be the nearer.", "The remaining notes are on the crystal's structure and ground state.", "The magnetic order is undecided, since the lowest states are too close to rank with confidence. The spins lie 7.7 Å or more apart and hardly couple, so they would be paramagnetic at all but the lowest temperatures."], "on_the_method": {"known_error": "We have no test on magnets or on crystals of molecules or on bands as narrow as its electrons' and holes', whose masses depend strongly on the functional, and whose real carriers often hop as small polarons."}}, "run_times": {"this_property": ["r²SCAN+rVV10 single point with band energies, 4 runs (71 atoms, 72 k-points, spin-polarised): from 1.8 min (bands at 50 k-points) to 5.0 min (bands at 320 k-points) on 16 vCPUs, summing to 15 min.", "BoltzTraP2, band interpolation and Boltzmann transport (71 atoms, 6 bands, 264 irreducible k-points): 4 s on 4 vCPUs (AMD EPYC).", "Together these used 3.9 vCPU-hours."]}}